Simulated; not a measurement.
{"formula": "MgNiRuGa", "space_group": "Pmmm", "property": "Mössbauer parameters", "of": {"nucleus": "99Ru"}, "method": {"name": "r²SCAN", "program": "dft", "known_error": "In our tests its isomer shifts missed 11 measured ones by 0.06 mm/s on average, of a range of 1.9."}, "notes": ["The parameters are for atoms at rest. Velocities are for the γ ray of 89.4 keV. The coupling is eQVzz, for the excited level's tabulated quadrupole moment Q of +231 mb (Stone, IAEA, INDC(NDS)-0833, 2021).", "The isomer shift is against Ru metal, from the density at the nucleus by a straight line that is fitted to the measured shifts of 11 sites. Four of those are complex ions, which we calculated in salts of our own choice. We haven't compared this nucleus's calculated couplings with measured ones."], "values": {"sites": {"Ru": {"isomer_shift_mm_per_s": -0.53, "quadrupole_coupling_mm_per_s": 0.19, "Vzz_1e21_V_per_m2": 2.49, "asymmetry": 0.41, "Vzz_axis": "along b"}}}, "structure": {"cell": {"a": 3.163, "b": 4.053, "c": 4.158}, "sites": [["Mg", "1a", 0, 0, 0], ["Ni", "1f", 0.5, 0.5, 0], ["Ru", "1d", 0.5, 0, 0.5], ["Ga", "1g", 0, 0.5, 0.5]], "relaxed_in": "r²SCAN", "starting_structure": "a calculated one from the Alexandria database"}, "ground_state": {"method": "r²SCAN", "program": "dft", "energy_above_hull_meV_per_atom": 30, "magnetic_order": "none"}, "notes_on_the_results": {"notes": ["By Löwdin's projections, Ru's d orbitals hold 7.81 electrons, and dxy + dx²−y² − (dxz + dyz)/2 − dz² is +0.20, with z along the axis of Vzz. These counts move charge from anions to cations, so they compare only between sites with like neighbours, and to about 0.03 electron. A positive imbalance makes Vzz more positive, but uneven p orbitals, which aren't counted, often outweigh it."]}, "run_times": {"this_property": ["r²SCAN single point with electric field gradients, 2 runs (4 atoms): 15 s (7,056 k-points) and 27 s (18,050 k-points) on 16 vCPUs (AMD EPYC).", "r²SCAN single point (4 atoms, 3,960 k-points): 33 s on 4 vCPUs (AMD EPYC).", "Together these used 13 vCPU-minutes."]}}